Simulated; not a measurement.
{"formula": "La2CoIr", "space_group": "Amm2", "property": "plasma frequency and Fermi velocity", "method": {"name": "r²SCAN", "program": "The DFT code and BoltzTraP2 26.3.1", "known_error": "In our tests on 28 metals, its plasma frequencies missed the measured ones by 13% in the median and were mostly too high, most of all in the magnets Fe and FeSn, at 1.7 and 2.6 times the measured."}, "notes": ["BoltzTraP2 interpolated the bands from 457 irreducible k-points. The sums over the Fermi surface are at 300 K, without spin–orbit coupling. The plasma frequency is Drude's, unscreened. All electrons are taken to have one mean free path λ, which isn't calculated. Correlations that make electrons heavier are left out.", "These are the figures of the magnetic order that is given, and can change much with that order.", "The remaining notes are on the crystal's structure and ground state.", "r²SCAN puts the magnetic metals Cr, Fe and Co too low in energy beside many of their compounds, so one that has been made can seem unstable, most of all where that element is among its competing phases.", "r²SCAN can give a metal moments that are too large, or that the real one lacks, and can choose the wrong order."], "values": {"plasma_frequency_eV": 2.2, "rms_fermi_velocity_1e5_m_per_s": 2.54, "resistivity_times_mean_free_path_1e-16_ohm_m2": 28.2, "lowest_plasma_frequency_eV": 1.93, "highest_plasma_frequency_eV": 2.33, "resistivity_times_mean_free_path_along_best_axis_1e-16_ohm_m2": 25.0, "resistivity_times_mean_free_path_along_worst_axis_1e-16_ohm_m2": 37.7}, "structure": {"cell": {"a": 4.091, "b": 4.083, "c": 11.625}, "sites": [["La", "2a", 0, 0, 0], ["La", "2b", 0.5, 0, 0.276], ["Co", "2a", 0, 0, 0.7026], ["Ir", "2b", 0.5, 0, 0.5649]], "relaxed_in": "r²SCAN", "starting_structure": "a calculated one from the Alexandria database"}, "ground_state": {"method": "r²SCAN", "program": "dft", "energy_above_hull_meV_per_atom": 163, "magnetic_order": "antiferromagnetic"}, "notes_on_the_results": {"notes": ["The plasma frequency is 2.33 eV along b, 2.31 along a and 1.93 along c, with a root mean square of 2.20. On their own k-mesh, these sums have 0.70 states per eV and atom at the Fermi level.", "The resistivity times λ is 25.0 × 10⁻¹⁶ Ω m² along b, 25.2 along a and 37.7 along c, with a harmonic mean of 28.2."]}, "run_times": {"this_property": ["r²SCAN single point with band energies, 5 runs (8 atoms, 540 k-points, spin-polarised): from 48 s (bands at 320 k-points) to 2.1 min (bands at 188 k-points) on 16 vCPUs, summing to 6.2 min.", "BoltzTraP2, band interpolation and Boltzmann transport, 3 runs (8 atoms, 10 bands): from 3 s (76 irreducible k-points) to 5 s (457 irreducible k-points) on 4 vCPUs (AMD EPYC), summing to 11 s.", "Together these used 99 vCPU-minutes."]}}